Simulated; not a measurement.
{"formula": "Zr2ZnSi", "space_group": "Amm2", "property": "electric field gradients and quadrupole couplings", "method": {"name": "r²SCAN", "program": "dft", "known_error": "In our tests on 74 crystals, 83 quadrupole couplings of various elements lay typically 10% from the measured ones, and within 25% four times in five, though small ones can be far off."}, "notes": ["The gradients are for atoms at rest. Vzz is the tensor's principal value of largest size. A coupling is the size of eQVzz/h, for the isotope's tabulated quadrupole moment Q (Stone, IAEA, INDC(NDS)-0833, 2021). A site's number counts its element's sites in the structure's order."], "caution": "Some of these results are doubtful; see the notes after them.", "values": {"sites": {"Zr1": {"Vzz_1e21_V_per_m2": -3.37, "asymmetry": 0.18, "isotope": "91Zr", "quadrupole_coupling_size_MHz": 14.4, "highest_NQR_line_MHz": 4.28}, "Zr2": {"Vzz_1e21_V_per_m2": -1.73, "asymmetry": 0.34, "isotope": "91Zr", "quadrupole_coupling_size_MHz": 7.35, "highest_NQR_line_MHz": 2.16}, "Zn": {"Vzz_1e21_V_per_m2": 2.28, "asymmetry": 0.15, "Vzz_axis": "along a", "isotope": "67Zn", "quadrupole_coupling_size_MHz": 6.74, "highest_NQR_line_MHz": 2.01}, "Si": {"Vzz_1e21_V_per_m2": -0.78, "asymmetry": 0.21}}}, "structure": {"cell": {"a": 3.777, "b": 3.843, "c": 10.136}, "sites": [["Zr", "2a", 0, 0, 0], ["Zr", "2b", 0.5, 0, 0.2916], ["Zn", "2a", 0, 0, 0.7215], ["Si", "2b", 0.5, 0, 0.5689]], "relaxed_in": "r²SCAN", "starting_structure": "a calculated one from the Alexandria database"}, "ground_state": {"method": "r²SCAN", "program": "dft", "energy_above_hull_meV_per_atom": 41, "magnetic_order": "none"}, "notes_on_the_results": {"notes": ["At Zr1, Zr2 and Si, a coarser mesh of k-points may change the gradient by up to a quarter, or by 0.04 × 10²¹ V/m² where it is small."]}, "run_times": {"this_property": ["r²SCAN single point with electric field gradients, 2 runs (4 atoms): 25 s (5,400 k-points) and 35 s (13,440 k-points) on 16 vCPUs (Intel Xeon)."]}}